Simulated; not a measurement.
{"formula": "Li6SeBr2Cl2", "space_group": "C2/m", "property": "relaxed structure and formation energy", "method": {"name": "r²SCAN", "program": "dft", "known_error": "On oxides and halides in our tests, it missed measured formation enthalpies by 0.07 eV per atom and volumes by 1% on average. Its competing phases and elements may have used any of our builds. Put on one zero, their energies agreed within 0.13 meV per atom in nine of ten, but about one magnetic run in fifty ended in another state."}, "notes": ["The hull is built from a list of measured and predicted phases of these elements, in the same method. Most of those were relaxed by a learned potential and then loosely by DFT, which in a few left the potential's cell as it was.", "A label such as Li1 counts that element's sites, in the structure's order.", "The formation energy is relative to bcc Li, trigonal Se, solid Br₂ and Cl₂ molecules.", "Our list of phases has no other structure of this formula, so none was compared.", "The gap in r²SCAN is typically 20 to 30% too narrow, by our tests."], "structure": {"cell": {"a": 7.57, "b": 10.932, "c": 7.184, "beta": 120.51}, "sites": [["Li", "4i", 0.2455, 0, 0.8697], ["Li", "8j", 0.1553, 0.1837, 0.2448], ["Se", "2a", 0, 0, 0], ["Br", "4h", 0, 0.1997, 0.5], ["Cl", "4g", 0, 0.3451, 0]], "relaxed_in": "r²SCAN", "before_relaxation": {"source": "a calculated one from the Alexandria database", "space_group": "C2/m", "cell": {"a": 7.788, "b": 11.075, "c": 7.343, "beta": 121.54}, "sites": [["Li", "4i", 0.26, 0, 0.9038], ["Li", "8j", 0.144, 0.1845, 0.2489], ["Se", "2a", 0, 0, 0], ["Br", "4h", 0, 0.2157, 0.5], ["Cl", "4g", 0, 0.3453, 0]]}}, "values": {"formation_energy_eV_per_atom": -1.703, "energy_above_hull_meV_per_atom": 74, "cohesive_energy_eV_per_atom": 3.27, "band_gap_eV": 4.15, "gap_is_direct": false, "least_direct_gap_eV": 4.26, "density_g_per_cm3": 2.28, "volume_Å3_per_atom": 23.28, "magnetic_order": "none", "dimensions_of_bonding": 3, "is_polar": false, "nearest_neighbours_Å": {"Li–Cl": 2.34, "Li–Se": 2.47, "Li–Br": 2.63}, "neighbours": {"Li1": "2 Cl at 2.37 Å, 1 Se at 2.47 Å and 2 Br at 3.20 Å [distorted LiCl₂SeBr₂ square pyramid]", "Li2": "1 Cl at 2.34 Å, 1 Se at 2.53 Å and 2 Br at 2.63 and 2.64 Å [LiClSeBr₂, with angles of 96 to 144°]", "Se": "6 Li (2 at 2.47 and 4 at 2.53 Å)", "Br": "6 Li (2 at 2.63, 2 at 2.64 and 2 at 3.20 Å)", "Cl": "4 Li (2 at 2.34 and 2 at 2.37 Å)"}, "shortest_distances_of_other_pairs_Å": {"Li–Li": 3.08}, "lowest_mixture_of_other_formulas": [{"formula": "LiBr", "space_group": "P6_3mc", "share_of_atoms": 0.364, "formation_energy_eV_per_atom": -1.743, "structure_is_from": "the Materials Project"}, {"formula": "LiCl", "space_group": "Fm-3m", "share_of_atoms": 0.364, "formation_energy_eV_per_atom": -2.071, "structure_is_from": "the Materials Project"}, {"formula": "Li2Se", "space_group": "Fm-3m", "share_of_atoms": 0.273, "formation_energy_eV_per_atom": -1.429, "structure_is_from": "the Materials Project"}], "energy_above_that_mixture_meV_per_atom": 74}, "notes_on_the_results": {"notes": ["DFT reaches this structure both by itself and after a learned potential has taken the relaxation's first steps. No distortion of lower symmetry was looked for, except any that an order of spins or orbitals brings, so the crystal may be unstable against one.", "Through its 1 Se, 2 Br and 2 Cl, Li1 shares edges with 6 Li, and corners with 9 Li (Li–Se/Cl/Br–Li 95 to 180°). Through its 1 Se, 2 Br and 1 Cl, Li2 shares edges with 4 Li, and corners with 10 Li (Li–Se/Br/Cl–Li 95 to 180°).", "The LiBr in the mixture lies 7 meV per atom below its usual form, which is in space group Fm-3m (COD 9008664).", "No moments survive from a start with parallel spins.", "The band gap is indirect, from the zone-boundary point k = (0, 1, 0) to Γ. The least direct gap lies at Γ. Here k is in the reciprocal axes of the conventional cell."]}, "run_times": {"relaxation_and_ground_state": ["The learned potential PET-MAD, first guess at the structure, which DFT may not use (11 atoms): 20 s on 4 vCPUs (AMD EPYC).", "r²SCAN single point, 3 runs (11 atoms): from 10 s (36 k-points, spin-polarised) to 14 s (160 k-points) on 4 vCPUs (Intel Xeon), summing to 35 s.", "r²SCAN relaxation, 3 runs (11 atoms): from 10 s (3×3×3 k-mesh, 4 steps) to 14 s (36 k-points, 6 steps) on 4 vCPUs (Intel Xeon), summing to 35 s.", "r²SCAN single point with band energies (11 atoms, 36 k-points, bands at 106 k-points): 12 s on 16 vCPUs (Intel Xeon).", "r²SCAN single point with band energies, 2 runs (11 atoms, 36 k-points): 10 s (bands at 19 k-points) and 10 s (bands at 15 k-points) on 4 vCPUs (Intel Xeon).", "Together these used 11 vCPU-minutes."]}}